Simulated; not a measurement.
{"formula": "CdGa2Cl8", "space_group": "C2/m", "property": "Bader charges", "method": {"name": "r²SCAN+rVV10, with Bader's analysis of the density", "program": "our DFT code", "known_error": "In our tests on over 100 crystals, our DFT code's and VASP's mean charges of an element differed by 0.01 e in the median, and by about 0.3 e at most, in perchlorates, where our DFT code's match a calculation with all the electrons."}, "notes": ["A Bader charge is not an oxidation state: in a salt it's usually smaller, and in an alloy it also counts how the atoms share the space.", "Our own script averages the atoms' charges, and gives any maximum of the density on a bond between two like atoms of a non-metal or metalloid to those atoms.", "The remaining notes are on the crystal's structure and ground state.", "The gap of a halide in r²SCAN+rVV10 is typically 25 to 35% too narrow, by our tests."], "structure": {"cell": {"a": 12.774, "b": 7.568, "c": 6.077, "beta": 95.35}, "sites": [["Cd", "2a", 0, 0, 0], ["Ga", "4i", 0.1841, 0, 0.6317], ["Cl", "4i", 0.1767, 0, 0.268], ["Cl", "4i", 0.346, 0, 0.7528], ["Cl", "8j", 0.0931, 0.2247, 0.7509]], "relaxed_in": "r²SCAN+rVV10", "starting_structure": "a calculated one from the Open Quantum Materials Database"}, "values": {"mean_charges_e": {"Cd": 1.23, "Ga": 1.64, "Cl": -0.57}, "mean_basin_volumes_Å3": {"Cd": 16.1, "Ga": 10.9, "Cl": 31.5}}, "ground_state": {"method": "r²SCAN+rVV10", "program": "our DFT code", "energy_above_hull_meV_per_atom": 9, "magnetic_order": "none"}, "notes_on_the_results": {"notes": ["The remaining notes are on the crystal's structure and ground state.", "The crystal lies 9 meV per atom above another structure of this formula, one from the Materials Project in space group Pc."]}, "run_times": {"this_property": ["Our DFT code, r²SCAN+rVV10 single point with Bader charges (11 atoms, 126 k-points): 7 s on 16 vCPUs (AMD EPYC)."]}}